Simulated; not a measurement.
{"material": "Pm-3m ZrRh₃(100) on Fm-3m YP(100)", "family": "joints between two conductors", "design": {"substrate": "YP", "film": "ZrRh3", "fit": 1}, "method": "One abrupt interface between two stoichiometric slabs in vacuum, at 0 K, with the film strained to the substrate. Indices are on the axes of each space group's standard setting. Each crystal was relaxed beforehand in r²SCAN+rVV10 in VASP. The learned potential PET-MAD ranked its faces and endings, and with D3 chose the arrangement, and but for magnetic metals and some other magnets set the film's thinning and inner displacements and each slab's far face, which DFT holds as they are. r²SCAN+rVV10 in our DFT code (PAW, 480 eV, dipole correction) relaxed up to 6 Å on each side of the interface, and the same atoms of each slab alone, for up to three pairs of endings. The values are those of the pair with the highest work of separation less the cost of its two cuts, which is the potential's less what the bare slabs gain in DFT.", "check_against_measurements": {"summary": "The works were compared with published values for 30 pairs. The 6 pairs of solid elements, whose values rest on estimated surface energies, were 0.27 J/m² off (root mean square), but the 24 of a metal on a carbide, nitride or boride, mostly measured as liquid drops and then raised by 28% (the median by which the solid metals' calculated surface energies exceed their liquids' measured surface tensions), were 1.3 J/m² too high on average, and their differences hardly beat predicting none (1.15 against 1.26 J/m²). The work functions of 41 faces, nearly all of elements, were 0.31 eV off, and 0.11 eV too low on average. Works between other compounds, and the distance, are unchecked. About a fifth of the library was added after this comparison: most of its magnets, ordered alloys and semimetals, every crystal of over 24 atoms, and those with Pr, Nd or a noble gas.", "properties": {"work of separation": {"bar": "missed, with an error in a change of 1.18 J/m², against a bar of 0.45 and 1.44 for predicting no change", "least_change_taken_as_resolved": "1.45 J/m²"}, "contact potential": {"bar": "missed, with an error in a change of 0.41 eV, against a bar of 0.30 and 0.82 for predicting no change", "least_change_taken_as_resolved": "0.45 eV"}}}, "warnings": ["Nothing tests how far the two crystals would react in time, or whether this interface could be grown. Other faces, endings or oxygen contents can give very different values."], "caution": "Some of these results are doubtful; see the notes after them.", "substrate": {"formula": "YP", "space_group": "Fm-3m", "lattice_lengths_A": [5.67, 5.67, 5.67], "face": "(100)", "cells_in_the_ending": 1, "outer_planes_before_relaxing": "YP, YP at 2.8 Å", "on_the_relaxed_bare_face": "each element's outermost atom lies at a depth of 0.0 Å for P and 0.1 Å for Y", "bare_work_function_eV": 4.03}, "film": {"formula": "ZrRh3", "space_group": "Pm-3m", "lattice_lengths_A": [3.922, 3.922, 3.922], "face": "(100)", "cells_in_the_ending": 1, "outer_planes_before_relaxing": "Rh₂, ZrRh at 2.0 Å", "on_the_relaxed_bare_face": "each element's outermost atom lies at a depth of 0.0 Å for Rh and 1.8 Å for Zr", "note": "The lattice lengths are the unstrained crystal's, and the bare levels the strained film's.", "bare_work_function_eV": 4.77}, "fit": "1 cell of ZrRh₃(100) on 1 of YP(100), with [001] along [011], in 16.1 Å² and 22 atoms; the film is strained by +2.2% and +2.2% in the plane and −2.1% along its normal", "values": {"work_of_separation_J_per_m2": 4.22, "shortest_distance_across_A": 2.4, "contact_potential_eV": 0.74}, "standard_errors": {"contact_potential_eV": 0.07}, "definitions": {"work_of_separation_J_per_m2": "The energy to part the interface into two relaxed slabs, with the film still strained.", "shortest_distance_across_A": "The shortest distance between an atom of the substrate and one of the film.", "contact_potential_eV": "The film's work function less the substrate's, on the bare faces that join.", "standard_errors": "Rough allowances for tied endings, a field in a slab, charge in r²SCAN's bands or a semimetal's gap on the k-mesh. They aren't statistical, and leave out the method's own error."}, "search": ["the learned potential PET-MAD, with D3's dispersion, relaxed 32 placings of 2 pairs of endings, and has a work of separation of 4.18 J/m² for this one", "YP ends, before relaxing and in one cell of its face, in YP, YP at 2.8 Å", "ZrRh₃ ends, before relaxing and in one cell of its face, in Rh₂, ZrRh at 2.0 Å"], "other_endings": ["in the same DFT with ZrRh₃ ending in ZrRh, Rh₂ at 2.0 Å, which ranks 1.17 J/m² behind: contact potential +0.51 eV and work of separation 3.04 J/m², with a bare work function of 4.54 eV for ZrRh₃ and Rh–P nearest across (its joined cell's furthest atom, of P, moved 0.50 Å)"], "bonding": "shortest distance across 2.40 Å (Rh–P, the film's atom first); contacts within 1.17 times their covalent radii and 0.7 Å of both atoms' shortest: Rh–P 24.9 per nm² at 2.40 Å, Rh–Y 24.9 per nm² at 2.87 Å", "structure": {"cell_A": [[4.009, 0.0, 0.0], [0.0, 4.009, 0.0], [0.0, 0.0, 36.0]], "symbols": "Y P Y P Y P Y P Y P Zr Rh Rh Rh Zr Rh Rh Rh Zr Rh Rh Rh", "substrate_atoms": 10, "positions_from_the_learned_potential_A": [[4.01, 0.0, 6.7], [2.0, 2.01, 6.58], [2.0, 2.01, 9.43], [4.01, 0.0, 9.45], [0.0, 0.0, 12.27], [2.0, 2.0, 12.27], [2.01, 2.0, 15.08], [0.0, 4.01, 15.08], [0.01, 4.0, 17.82], [2.01, 2.0, 18.48], [0.01, 4.0, 29.34], [2.02, 2.0, 29.42], [2.01, 4.0, 27.56], [0.01, 2.0, 27.56], [0.01, 4.01, 25.61], [2.02, 2.0, 25.63], [2.02, 4.0, 23.72], [0.01, 2.0, 23.72], [0.01, 4.0, 21.84], [2.02, 2.0, 21.79], [2.01, 4.0, 19.85], [0.01, 2.0, 19.85]], "relaxed_positions_A": [[4.01, 0.0, 6.7], [2.0, 2.01, 6.58], [2.0, 2.01, 9.43], [4.01, 0.0, 9.45], [0.0, 0.0, 12.27], [2.0, 2.0, 12.27], [2.01, 2.0, 15.04], [0.0, 4.01, 15.12], [0.01, 4.0, 17.86], [2.01, 2.0, 18.58], [0.01, 4.0, 29.39], [2.02, 2.0, 29.47], [2.02, 4.0, 27.61], [0.01, 2.0, 27.61], [0.01, 4.0, 25.66], [2.02, 2.0, 25.68], [2.02, 4.0, 23.77], [0.01, 2.0, 23.77], [0.01, 4.0, 21.92], [2.02, 2.0, 21.85], [2.01, 4.0, 19.91], [0.01, 2.0, 19.91]], "largest_force_eV_per_A": 0.021}, "notes_on_the_results": {"warnings": ["YP has few states at its Fermi level, which its faces, strain or doping can therefore move, and it's calculated without spin–orbit coupling. On this k-mesh its slab shows a gap of 0.15 eV, within which that level is unsure, and the standard errors allow half of it."]}, "run_times": ["structure search with the learned potential PET-MAD and D3 (22 atoms): 104 s on 16 vCPUs (AMD EPYC).", "r²SCAN+rVV10 relaxation of a slab in our DFT code, 5 runs (10 to 22 atoms): 20 to 48 s each on 16 vCPUs (AMD EPYC, Intel Xeon).", "r²SCAN+rVV10 single point of a slab in our DFT code, 5 runs (10 to 22 atoms): 18 to 106 s each on 16 vCPUs (AMD EPYC, Intel Xeon)."]}